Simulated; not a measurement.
{"formula": "Ca3Al2As4", "space_group": "Pnnm", "property": "refractive index and optical absorption", "method": {"name": "r²SCAN by independent particles, moved to HSE06's gap, without excitons, local fields, phonons or spin–orbit coupling", "program": "dft", "known_error": "In our tests on 54 crystals with direct gaps over 1.2 eV, it missed the refractive index measured below the gap by 3% on average, while Abbe numbers were about a quarter too high, and absorption near the edge was often only half the measured."}, "notes": ["The onsets share the error of HSE06's gap. In our tests on 150 semiconductors to which it gave 1 to 4 eV, HSE06 missed the measured gap by 0.3 eV on average, and was up to about 1 eV too narrow in ionic ones.", "The remaining notes are on the crystal's structure and ground state.", "The gap in r²SCAN is typically 20 to 30% too narrow, by our tests."], "caution": "Some of these results are doubtful; see the notes after them.", "structure": {"cell": {"a": 6.719, "b": 15.662, "c": 4.123}, "sites": [["Ca", "2a", 0, 0, 0], ["Ca", "4g", 0.2898, 0.1995, 0], ["Al", "4g", 0.1247, 0.4177, 0], ["As", "4g", 0.2387, 0.5679, 0], ["As", "4g", 0.2556, 0.8376, 0]], "relaxed_in": "r²SCAN", "starting_structure": "a calculated one from the Alexandria database"}, "values": {"refractive_index_at_long_wavelengths": 2.89, "electronic_permittivity": 8.35, "refractive_index_at_589_nm": 3.28, "refractive_index_at_589_nm_by_polarisation": {"along a": 3.14, "along b": 3.37, "along c": 3.32}, "birefringence_at_long_wavelengths": 0.072, "birefringence_at_589_nm": 0.225, "abbe_number": null, "onset_of_direct_absorption_at_1_per_μm_eV": 1.8, "onset_above_band_gap_eV": 0.34, "onset_of_direct_absorption_at_10_per_μm_eV": 3.06, "direct_absorption_at_589_nm_per_μm": 2.0, "efficiency_of_an_ideal_solar_cell_0.5_μm_thick_by_direct_absorption_percent": 19.4}, "ground_state": {"method": "r²SCAN", "program": "dft", "energy_above_hull_meV_per_atom": 0, "magnetic_order": "none"}, "notes_on_the_results": {"notes": ["Every transition is moved up by 0.29 eV, which makes the least direct gap 1.46 eV, as in HSE06. That is also its band gap.", "The transition across r²SCAN's least direct gap, at Γ, is forbidden or nearly so: its Kane energy 2|p|²/m is under 0.01 eV. The first transition at that point whose mean Kane energy is 1 eV or more lies 0.35 eV higher.", "Direct absorption that is under 1 per μm, but can still matter in a thick piece, begins at the least direct gap of 1.46 eV.", "Some polarisation reaches 1 per μm at 1.78 eV, and at 2.07 eV all of them do, a spread of 0.30 eV. By axis, it is first reached at 1.78 eV along a, 2.07 eV along b and 1.78 eV along c.", "Up to 8 eV, the mean ε₂, smoothed by 0.1 eV, has a peak of 16 at 4.3 eV.", "Light of 589 nm lies above the direct gap, so the index there is the real part of a complex one, which we haven't tested and which can change fast with the wavelength. The mean index rises by 0.2996 from 656 to 486 nm, for an Abbe number of 7.6, which doesn't count, since the crystal absorbs at or near those wavelengths.", "Sunlight (AM1.5G) offers 30.3 mA/cm² above the band gap of 1.46 eV, of which a film 500 nm thick on a mirror, with no reflection at its front, absorbs 18.2. With only the radiative loss of a perfect absorber with that gap, a film's efficiency would be 19.4%.", "Spin–orbit coupling, which is left out, narrows the band gap by 0.07 eV, and may move the onsets by as much."]}, "run_times": {"this_property": ["HSE06 single point with band energies (18 atoms, 32 k-points, bands at 2 k-points): 21 s on 32 vCPUs (AMD EPYC).", "r²SCAN single point with independent-particle optics (18 atoms, 48 k-points, 24-point k-mesh for the optics, 206 bands, k·p interpolation between the k-points): 2.7 min on 4 vCPUs (AMD EPYC).", "r²SCAN single point with independent-particle optics (18 atoms, 48 k-points, 1 k-point for the optics, 57 empty bands): 37 s on 4 vCPUs (AMD EPYC).", "Together these used 24 vCPU-minutes."]}}